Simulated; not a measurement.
{"formula": "Mn2Al3Si3O11(OH)3", "space_group": "P2_1/m", "property": "the elastic constants, and the bulk, shear and Young's moduli", "method": {"name": "small strains, starting from the crystal as relaxed in r²SCAN", "program": "our DFT code", "run_in": "r²SCAN", "as_run": ["Our DFT code strained the relaxed crystal, in r²SCAN."], "in_general": "The cell is strained slightly along each independent direction, its atoms are relaxed, and the elastic constants are read from the stresses, in the ground state's own method and magnetic order. The moduli are Hill's means for a dense polycrystal at 0 K. They say how a perfect crystal gives at first, and nothing of when it yields or breaks. Our DFT code, VASP or ABINIT gives the forces and stresses, and our own scripts fit the constants to them. Outside our DFT code they also relax the atoms, and they correct VASP's stress for its cutoff.", "caveats": ["This is ideal sursassite. The mineral also holds some Ca, Mg and Fe."]}, "notes": ["Our DFT code strained the relaxed crystal, in r²SCAN."], "structure": {"cell": {"a": 8.644, "b": 5.746, "c": 9.684, "beta": 109.17}, "sites": [["Mn", "2e", 0.2472, 0.25, 0.3273], ["Mn", "2e", 0.3349, 0.25, 0.6884], ["Al", "2a", 0, 0, 0], ["Al", "2b", 0.5, 0, 0], ["Al", "2c", 0, 0, 0.5], ["H", "2e", 0.0542, 0.25, 0.7321], ["H", "2e", 0.2079, 0.25, 0.9685], ["H", "2e", 0.4474, 0.25, 0.1762], ["Si", "2e", 0.6564, 0.25, 0.4883], ["Si", "2e", 0.7065, 0.25, 0.8056], ["Si", "2e", 0.8073, 0.25, 0.1943], ["O", "2e", 0.0595, 0.25, 0.6311], ["O", "2e", 0.0881, 0.25, 0.924], ["O", "2e", 0.4125, 0.25, 0.0672], ["O", "2e", 0.4934, 0.25, 0.3508], ["O", "2e", 0.5714, 0.25, 0.8928], ["O", "2e", 0.5905, 0.25, 0.6319], ["O", "2e", 0.9125, 0.25, 0.0823], ["O", "2e", 0.9497, 0.25, 0.3603], ["O", "4f", 0.1852, 0.5161, 0.1684], ["O", "4f", 0.2283, 0.5133, 0.5], ["O", "4f", 0.3087, 0.5219, 0.8323]], "relaxed_in": "r²SCAN", "starting_structure": "a measured one from the Crystallography Open Database"}, "values": {"bulk_modulus_in_GPa": 144, "shear_modulus_in_GPa": 83, "Young's_modulus_in_GPa": 209}, "notes_on_the_results": {"notes": ["Elastic constants in GPa (atoms relaxed under strains of about 1%, x along a and y in the plane of a and b, averaged over magnetic domains): C₁₁ = 230, C₁₂ = 94.1, C₁₃ = 86.2, C₂₂ = 299, C₂₃ = 68.1, C₃₃ = 282, C₄₄ = 65.4, C₅₅ = 83.7, C₆₆ = 92.9, C₁₅ = 23.2, C₂₅ = 16.7, C₃₅ = −2.5, C₄₆ = 16.7.", "A polycrystal, by Hill's mean: bulk modulus 144 GPa, shear modulus 83.1 GPa, Young's modulus 209 GPa, Poisson's ratio 0.26."]}, "run_times": {"this_calculation": ["Our DFT code, r²SCAN relaxation in a fixed cell for the elastic constants, 13 runs (100 atoms, 24 k-points, spin-polarised): from 2.2 min to 10 min (both of those: 5 steps) on 16 vCPUs, summing to 61 min."]}}